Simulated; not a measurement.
{"material": "amorphous SiO₂/largely crystalline HfO₂ with an oxide layer of 75% Cs and 25% Mg", "family": "dipole layers between amorphous silica and largely crystalline hafnia", "design": {"dopant": "Cs", "codopant": "Mg", "share": 25}, "added_cations_1e14_per_cm2": {"Cs": 5.44, "Mg": 1.81}, "method": "Learned potentials made this structure. NEP89 quenched the two films, and PET-MAD relaxed them, and then, with every mass set to 25 u, melted the middle of the stack at 5000 K, held it at 3200 K for 4.5 ps, cooled it to 1400 K in 9 ps and then to 100 K, and relaxed it. r²SCAN at 500 eV (PAW, Γ point, dipole correction) then relaxed it for up to 12 steps, towards 0.12 eV/Å. Atoms tagged 0 stayed where the potentials put them, and those tagged 2 moved as one body. The undoped stacks' and crystalline oxides' values were calculated beforehand in the DFT code, with the same PAW files. A threshold shift is the vacuum step of a blank, which is the same stack with a layer of HfO₂, less this stack's.", "check_against_measurements": "This method missed its check: for six elements, differences between mean shifts were 0.32 V off, where 0.25 was allowed and predicting no change gives 0.44. That supports a large change's direction, and not its size. The other quantities are unchecked. No measured shift was compared for Cs.", "limits": "There is no silicon channel, gate metal or fixed charge, and the layer was put at the interface by hand. The potentials have no explicit long-range electrostatics. PET-MAD's energies favour large dipoles more than r²SCAN's do, so it probably exaggerates differences between layers. The slab's free faces can set its gap. The melt's height is fixed by an assumed volume for each oxide, which the added thickness mostly repeats.", "note": "This is one small glass. Its step scatters from glass to glass by 0.6 to 1.2 V, depending on the layer, so only the mean of many is a prediction. A state's shares are as the DFT code divides it among the atoms, and another division would give other shares.", "zero_of_the_shifts": "The blank only adds HfO₂ to HfO₂, which should shift nothing, yet its vacuum step lies 0.26 ± 0.05 V from that of the stack with no layer, for an unknown cause. So the zero of these shifts is unsure by about that much, and those from the blank were mostly more negative than the measured ones.", "threshold_shift_of_all_cells_V": {"mean": -1.752, "standard_error": 0.116, "cells": 122, "mean_from_the_stack_with_no_layer": -1.481}, "r2SCAN": {"vacuum_step_hafnia_less_silica_eV": -0.135, "slab_gap_eV": 3.646, "highest_filled_state_shares": {"O": 0.95, "Si": 0.0, "Hf": 0.05, "Mg": 0.0, "Cs": 0.0}, "lowest_empty_state_shares": {"O": 0.62, "Si": 0.15, "Hf": 0.03, "Mg": 0.05, "Cs": 0.15}, "threshold_shift_V": -1.248, "largest_force_left_eV_per_angstrom": 0.075, "dopants": {"Cs": {"effective_coordination_number": 5.86, "oxygen_bond_angstrom": 3.115, "share_of_its_oxygens_on_Si": 0.63, "share_of_its_oxygens_on_Hf": 0.5}, "Mg": {"effective_coordination_number": 3.97, "oxygen_bond_angstrom": 1.97, "share_of_its_oxygens_on_Si": 0.12, "share_of_its_oxygens_on_Hf": 0.88}}, "Si_O_Si_bridges": 44, "oxygens_on_one_Si": 8, "O_O_bonds": 0}, "structure_from_the_learned_potentials": {"cell_angstrom": [10.5, 10.5, 30.0], "elements": "O O O O O O O O Si O Si O O O Si O Si O O Si O Si O O Si Si Si O O O Si O O O Si O Si O O O Si O O O O O O O O Si Si Si Si O Si O O O O Si O O Si O Si O Si O O O Si Si Hf O O Hf Hf O O O O Hf O O O O O Hf O Hf O O O O Hf O O Hf O Hf O Hf O O O O O O Hf O O O O Hf Hf Hf O Hf O O Hf O O O Hf O Hf O O O Hf Hf O O Hf O Hf O O O Hf O Hf O O Mg O Cs Cs O Cs O Cs Cs Mg Cs O", "tags": "0010101011011011001010000001111001010101011010001010001011110011101010112121222212122121111211212112121222112222121121221121221221221121111212111111111111111", "positions_angstrom": [[5.346, 7.885, 5.581], [6.791, 5.822, 5.982], [8.817, 10.172, 10.147], [0.037, 2.566, 6.797], [6.083, 5.005, 12.531], [3.437, 4.273, 8.216], [8.69, 5.065, 12.219], [1.665, 0.792, 5.829], [3.836, 8.817, 11.558], [6.504, 0.587, 10.557], [1.586, 2.216, 6.591], [7.29, 4.845, 10.049], [0.501, 9.128, 10.771], [2.336, 8.826, 7.327], [7.351, 10.219, 9.455], [1.673, 3.34, 9.979], [7.77, 0.373, 6.43], [4.191, 5.452, 5.958], [7.404, 2.79, 11.752], [1.474, 7.513, 7.804], [5.056, 1.651, 12.385], [8.383, 5.905, 6.251], [7.542, 0.557, 8.025], [5.347, 9.317, 7.778], [9.937, 8.491, 6.041], [5.214, 8.133, 8.892], [2.143, 9.734, 5.966], [0.465, 3.858, 12.108], [8.635, 9.689, 15.159], [2.464, 7.942, 11.879], [10.039, 10.349, 11.174], [5.153, 6.782, 7.977], [8.458, 3.424, 8.116], [2.469, 2.105, 12.136], [2.932, 2.97, 9.031], [3.436, 10.369, 11.158], [5.375, 6.476, 6.38], [4.601, 7.111, 17.59], [8.534, 5.994, 7.876], [4.843, 8.7, 12.731], [9.028, 3.075, 6.618], [7.322, 0.616, 13.221], [9.882, 4.895, 9.868], [8.937, 9.77, 6.131], [0.342, 6.536, 11.666], [9.098, 7.178, 5.504], [3.725, 9.862, 5.525], [1.899, 6.135, 7.024], [6.725, 8.672, 9.532], [8.52, 4.809, 8.987], [3.465, 5.966, 17.336], [2.922, 4.879, 6.785], [5.168, 9.394, 6.149], [10.449, 7.977, 7.496], [8.791, 0.289, 13.973], [0.84, 8.941, 5.262], [4.206, 8.117, 10.098], [0.194, 1.332, 11.038], [9.636, 10.086, 12.726], [1.147, 2.609, 11.324], [6.382, 10.398, 5.716], [2.355, 1.893, 7.978], [1.212, 7.694, 10.886], [4.013, 2.247, 10.008], [6.62, 1.398, 11.963], [8.192, 1.866, 5.922], [3.776, 1.42, 11.409], [2.261, 3.598, 5.993], [1.602, 7.215, 9.393], [8.988, 4.465, 5.767], [10.11, 5.09, 11.458], [7.236, 4.431, 11.661], [3.917, 2.476, 24.313], [9.517, 1.619, 14.465], [2.628, 4.229, 24.683], [5.554, 7.818, 19.201], [1.251, 4.228, 23.213], [0.129, 9.478, 22.916], [7.909, 5.971, 22.722], [7.904, 9.473, 22.722], [7.357, 0.556, 17.361], [3.914, 9.476, 24.313], [6.64, 5.961, 19.114], [5.382, 5.977, 22.915], [5.068, 7.726, 24.734], [0.014, 0.483, 17.139], [2.655, 9.476, 22.73], [5.583, 4.202, 19.382], [2.412, 5.974, 18.614], [3.411, 2.602, 17.334], [7.014, 2.819, 18.915], [7.873, 7.724, 24.674], [9.622, 9.9, 19.413], [4.036, 4.433, 20.605], [1.251, 7.729, 23.215], [4.028, 7.567, 20.501], [2.623, 0.726, 24.684], [3.127, 9.499, 20.593], [3.978, 0.744, 21.068], [3.919, 5.976, 24.311], [1.831, 9.547, 19.097], [6.502, 4.227, 23.208], [7.266, 8.912, 18.758], [10.314, 7.728, 24.738], [5.07, 4.226, 24.735], [2.625, 7.729, 24.686], [1.566, 4.22, 21.106], [9.156, 4.492, 20.35], [9.162, 9.476, 24.306], [2.659, 5.98, 22.729], [0.132, 2.478, 22.917], [5.378, 9.478, 22.918], [2.059, 2.253, 18.803], [9.164, 2.477, 24.306], [5.961, 0.845, 18.693], [8.927, 9.702, 17.299], [5.065, 0.727, 24.737], [3.008, 2.449, 20.685], [7.872, 0.729, 24.671], [10.312, 0.727, 24.735], [0.64, 0.767, 19.154], [7.153, 0.695, 20.682], [7.875, 4.229, 24.683], [4.763, 9.704, 19.127], [6.495, 0.728, 23.205], [7.906, 2.485, 22.722], [8.108, 9.285, 20.571], [0.134, 5.979, 22.922], [10.316, 4.225, 24.736], [1.441, 0.846, 21.065], [1.249, 0.728, 23.213], [9.164, 5.975, 24.308], [4.565, 2.394, 19.231], [1.476, 7.655, 21.042], [6.498, 7.728, 23.204], [9.741, 2.062, 19.576], [2.574, 5.94, 20.638], [9.252, 7.546, 20.475], [2.756, 6.008, 15.937], [2.657, 2.474, 22.731], [8.026, 6.014, 20.659], [5.379, 2.478, 22.917], [8.224, 2.697, 20.543], [2.109, 2.517, 15.912], [9.926, 8.023, 17.516], [0.321, 8.17, 19.352], [4.786, 1.292, 16.964], [3.364, 5.078, 13.287], [10.455, 4.595, 17.807], [4.323, 4.479, 17.548], [6.82, 2.999, 15.356], [6.692, 7.793, 21.083], [5.24, 9.333, 15.484], [7.439, 7.78, 12.463], [0.481, 1.624, 15.672], [1.039, 8.086, 15.094], [6.696, 4.219, 21.126]]}, "structure_after_r2SCAN": {"cell_angstrom": [10.5, 10.5, 30.0], "elements": "O O O O O O O O Si O Si O O O Si O Si O O Si O Si O O Si Si Si O O O Si O O O Si O Si O O O Si O O O O O O O O Si Si Si Si O Si O O O O Si O O Si O Si O Si O O O Si Si Hf O O Hf Hf O O O O Hf O O O O O Hf O Hf O O O O Hf O O Hf O Hf O Hf O O O O O O Hf O O O O Hf Hf Hf O Hf O O Hf O O O Hf O Hf O O O Hf Hf O O Hf O Hf O O O Hf O Hf O O Mg O Cs Cs O Cs O Cs Cs Mg Cs O", "tags": "0010101011011011001010000001111001010101011010001010001011110011101010112121222212122121111211212112121222112222121121221121221221221121111212111111111111111", "positions_angstrom": [[5.346, 7.885, 5.581], [6.791, 5.822, 5.982], [8.775, 10.198, 10.14], [0.037, 2.566, 6.797], [6.031, 5.148, 12.455], [3.437, 4.273, 8.216], [8.642, 5.107, 12.184], [1.665, 0.792, 5.829], [3.811, 8.848, 11.522], [6.428, 0.64, 10.453], [1.586, 2.216, 6.591], [7.258, 4.978, 9.981], [0.492, 9.17, 10.683], [2.336, 8.826, 7.327], [7.32, 10.221, 9.443], [1.678, 3.378, 9.962], [7.77, 0.373, 6.43], [4.191, 5.452, 5.958], [7.27, 2.917, 11.556], [1.474, 7.513, 7.804], [5.007, 1.675, 12.344], [8.383, 5.905, 6.251], [7.542, 0.557, 8.025], [5.347, 9.317, 7.778], [9.937, 8.491, 6.041], [5.214, 8.133, 8.892], [2.143, 9.734, 5.966], [0.448, 3.904, 12.091], [8.551, 10.123, 15.035], [2.435, 7.988, 11.848], [10.041, 10.396, 11.1], [5.153, 6.782, 7.977], [8.458, 3.424, 8.116], [2.407, 2.107, 12.121], [2.932, 2.97, 9.031], [3.375, 10.39, 11.125], [5.375, 6.476, 6.38], [4.419, 7.958, 17.213], [8.534, 5.994, 7.876], [4.843, 8.77, 12.673], [9.028, 3.075, 6.618], [7.342, 0.773, 13.019], [9.872, 4.871, 9.866], [8.937, 9.77, 6.131], [0.286, 6.586, 11.622], [9.098, 7.178, 5.504], [3.725, 9.862, 5.525], [1.899, 6.135, 7.024], [6.714, 8.67, 9.535], [8.52, 4.809, 8.987], [3.32, 6.769, 16.992], [2.922, 4.879, 6.785], [5.168, 9.394, 6.149], [10.449, 7.977, 7.496], [8.807, 0.574, 13.766], [0.84, 8.941, 5.262], [4.174, 8.143, 10.064], [0.166, 1.391, 10.915], [9.673, 10.182, 12.661], [1.11, 2.652, 11.293], [6.382, 10.398, 5.716], [2.355, 1.893, 7.978], [1.185, 7.731, 10.863], [4.002, 2.253, 10.003], [6.549, 1.51, 11.818], [8.192, 1.866, 5.922], [3.716, 1.434, 11.394], [2.261, 3.598, 5.993], [1.595, 7.211, 9.386], [8.988, 4.465, 5.767], [10.076, 5.126, 11.45], [7.166, 4.556, 11.579], [3.758, 3.355, 23.958], [9.554, 1.945, 14.056], [2.469, 5.108, 24.328], [5.395, 8.662, 18.835], [1.092, 5.107, 22.858], [-0.03, 10.358, 22.562], [7.75, 6.851, 22.368], [7.744, 10.352, 22.367], [7.251, 1.348, 17.045], [3.754, 10.355, 23.959], [6.474, 6.819, 18.746], [5.223, 6.856, 22.56], [4.909, 8.606, 24.379], [-0.126, 1.235, 16.835], [2.496, 10.356, 22.376], [5.437, 5.059, 19.026], [2.281, 6.788, 18.271], [3.293, 3.429, 16.984], [6.871, 3.688, 18.538], [7.714, 8.604, 24.32], [9.497, 10.755, 19.166], [3.889, 5.295, 20.246], [1.092, 8.608, 22.86], [3.879, 8.418, 20.126], [2.464, 1.606, 24.33], [2.993, 10.36, 20.246], [3.82, 1.616, 20.706], [3.76, 6.855, 23.956], [1.702, 10.416, 18.755], [6.343, 5.107, 22.853], [7.166, 9.692, 18.418], [10.155, 8.608, 24.383], [4.91, 5.106, 24.381], [2.466, 8.608, 24.332], [1.409, 5.089, 20.744], [8.985, 5.374, 19.938], [9.003, 10.355, 23.951], [2.5, 6.859, 22.375], [-0.028, 3.358, 22.562], [5.219, 10.358, 22.563], [1.912, 3.106, 18.433], [9.005, 3.357, 23.952], [5.841, 1.71, 18.352], [8.795, 10.411, 17.089], [4.906, 1.607, 24.383], [2.848, 3.319, 20.331], [7.713, 1.608, 24.316], [10.153, 1.607, 24.38], [0.493, 1.636, 18.811], [7.002, 1.573, 20.307], [7.716, 5.109, 24.329], [4.655, 10.562, 18.786], [6.336, 1.608, 22.851], [7.747, 3.365, 22.368], [7.94, 10.14, 20.256], [-0.025, 6.859, 22.567], [10.157, 5.105, 24.382], [1.274, 1.737, 20.714], [1.09, 1.607, 22.858], [9.004, 6.855, 23.954], [4.42, 3.251, 18.874], [1.35, 8.526, 20.699], [6.339, 8.607, 22.85], [9.566, 2.929, 19.165], [2.434, 6.79, 20.292], [9.089, 8.423, 20.237], [2.566, 6.739, 15.613], [2.498, 3.354, 22.376], [7.864, 6.886, 20.307], [5.22, 3.358, 22.562], [8.082, 3.573, 20.173], [2.001, 3.275, 15.541], [9.828, 8.763, 17.334], [0.179, 9.029, 19.126], [4.685, 2.148, 16.604], [3.278, 5.318, 13.267], [10.307, 5.501, 17.394], [4.204, 5.314, 17.185], [7.034, 3.58, 15.199], [6.509, 8.66, 20.726], [5.175, 10.136, 15.184], [7.436, 7.868, 12.721], [0.426, 2.271, 15.334], [1.209, 9.086, 15.145], [6.546, 5.09, 20.761]]}, "run_times": ["melt and quench of 2 cells with the learned potential PET-MAD, 64 runs (157 atoms): 2,923 to 5,324 s each on 4 vCPUs (AMD EPYC, Intel Xeon).", "r²SCAN relaxation, 126 runs (157 atoms): 111 to 1,093 s each on 16 vCPUs (AMD EPYC, Intel Xeon).", "HSE06 single point, 4 runs (157 atoms): 379 to 848 s each on 16 vCPUs (AMD EPYC, Intel Xeon)."]}